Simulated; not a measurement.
{"material": "A free film of rutile (P4₂/mnm) GeO2 with (001) faces, 10 layers of cations thick, in a 2×2 cell, at its crystal's own lattice, with 4 × (H2O taken up) on each face of the cell", "series": ["A free film of a compound in the phase rutile (P4₂/mnm) with (001) faces, 10 layers of cations thick, in a 2×2 cell, at its crystal's own lattice, with 4 × (H2O taken up) on each face of the cell. What changes is the compound.", "A free film of rutile (P4₂/mnm) GeO2 with (001) faces, 10 layers of cations thick, in a 2×2 cell, at its crystal's own lattice, with n × (H2O taken up) on each face of the cell. What changes is the number n.", "A free film of rutile (P4₂/mnm) GeO2 with (001) faces, 10 layers of cations thick, in a 2×2 cell, at its crystal's own lattice, with both faces ended alike. What changes is the ending."], "method": "Plane-wave PAW DFT in VASP 6.6.1, with static nuclei and a 600 eV cutoff, on a neutral periodic film of Ge40O88H16 with 14 Å of vacuum and a dipole correction. It was cut from the crystal's r²SCAN+rVV10 structure (indexed on a cell of 4.404, 4.404 and 2.875 Å at 90.0°, 90.0° and 90.0°), with a face of 8.808 × 8.808 Å at 90.0°. Energies are on a 1×2 k-mesh that is shifted off Γ. Levels are on a 2×2 one with Γ, which can miss a band's edge, and so are HSE06's energies, as differences from r²SCAN+rVV10's. One-shot HSE06 is HSE06's energy and levels on r²SCAN+rVV10's orbitals, without self-consistency. There is no vibrational energy, substrate or electrode. The learned potential PET-MAD, with an electrostatic term of ours, relaxed 894 arrangements of a face on 1 cut of the crystal, with the inside held, and then 48 whole films. It also relaxed 5 starts made from the forms that like films take at another thickness or strain, in a smaller cell or in a like compound. With steps from PET-MAD, r²SCAN+rVV10 relaxed 3 structures, and this is the lowest that keeps the phase. The others ended +0.10 and +0.39 eV from it. No larger cell was searched, and no other phase unless this film or a like one fell into it. Its cations were cut only as they can be in the face's smallest cell. Every atom was free, with no symmetry. The other functionals' values are single points on that structure and on its crystal's. By our own marks, a film keeps its phase if at most a twentieth of its middle layers' bonds break, as few are new, and as vectors they lie within 0.35 Å of the crystal's on average. A bond that moves by over 1.2 Å counts as broken.", "known_errors": ["r²SCAN+rVV10's adsorption energies of water, with no vibrations, against 10 heats measured on oxides' powders: 39% off on average (our mark is 25%), and 10 are too large in size; the changes between them are 59% off (mark 50%), and 26 of 33 go the right way. This missed our marks.", "r²SCAN+rVV10's adsorption energies of water and ammonia, with no vibrations, against 6 from thermal desorption off single faces of TiO2 and MgO: 24% off on average (our mark is 25%), and 5 are too large in size; the changes between them are 40% off (mark 50%), and 6 of 6 go the right way. This met our marks.", "r²SCAN+rVV10's surface energies with water, against 7 measured on powders: 62% off on average (our mark is 25%), and 0 are too large in size; the changes between them are 92% off (mark 50%), and 13 of 17 go the right way. This missed our marks.", "The crystals' ionisation energies in HSE06, one-shot or self-consistent, against 9 from photoemission on oxides and GaN: 7% off on average (our mark is 10%), and 3 are too large in size; the changes between them are 71% off (mark 50%), and 24 of 27 go the right way. This missed our marks.", "A search with twice the effort, from another seed, found a lower form, by over 0.02 J/m², in 3 of 34 films with an ending or moved ions that keep their phase. The largest gain was 0.09 J/m², or 8% of their mean surface energy.", "The records give the forms so found, but a film with no such start may have missed as much.", "With hydrogen on the faces, the levels depend on which of several nearly tied arrangements is lowest. In 33 of our first 94 watered films with several forms, those within 0.1 eV of each other differed by over 0.5 eV in the vacuum's step, and by up to 1.9 eV, or 30% of an ionisation energy.", "In PBEsol, Quantum ESPRESSO's energies for each area differ from VASP's by 1.1% on average, in 82 of our bare films.", "On average over the 15 of our bare GeO2 films that had both, one-shot HSE06 differs from self-consistent HSE06 by 0.5% in the energy for each area, +0.01 eV (+0.1%) in the ionisation energy and -0.02 eV (-0.6%) in the gap."], "thickness_at_the_crystal's_density_nm": 1.44, "r²SCAN+rVV10_phase": "Of the 144 bonds that its middle has as cut, it has broken 0, and it has made 0 new. As vectors they lie 0.02 Å from the crystal's. The coordination there is 6.0. So it keeps its phase.", "energies": {"about": "The film's energy over that of its crystal and the gases, for the area of its two faces, so it's their mean. The cell takes up 8 H2O, as free molecules at 0 K.", "surface_energy_J_per_m2": {"r²SCAN+rVV10": 0.651, "r²SCAN": 0.506, "PBEsol": 0.452, "LDA": 0.432, "one-shot HSE06": 0.48, "spread_as_percent_of_the_main_value": 34}, "the_compound's_usual_phase": "rutile (P4₂/mnm)", "the_film's_energy_over_that_phase's_crystal_and_the_gases_meV_per_cation": {"r²SCAN+rVV10": 157.7, "r²SCAN": 122.4, "PBEsol": 109.4, "LDA": 104.6, "one-shot HSE06": 116.1}, "coverage": "5.16 × (H2O taken up) per nm²", "energy_of_the_change_from_the_bare_film_eV": {"for": "each (H2O taken up)", "r²SCAN+rVV10": -2.314, "r²SCAN": -2.175, "PBEsol": -2.062, "LDA": -2.506, "one-shot HSE06": -2.059, "methods_agree_on_the_sign": "yes"}}, "r²SCAN+rVV10_stress": {"about": "The film's stress beyond its crystal's, as the mean of its two faces. It's positive where a face would shrink, and x is along the cell's first axis.", "surface_stress_N_per_m": {"xx": -0.96, "yy": -0.9, "xy": 0.0}}, "levels_eV": {"the_top's_vacuum_over_the_bottom's": {"r²SCAN+rVV10": 0.0, "r²SCAN": 0.0, "PBEsol": 0.0, "LDA": 0.0}, "about_the_edges": "Against the vacuum beside each face. The film's own edges are its last filled and first empty levels, wherever in the film they lie. The crystal's edges are those of the bulk, placed by the mean potential at the middle layers' cations, so they leave out surface states and confinement.", "the_film's_own_edges": {"r²SCAN+rVV10": {"top": {"ionisation_energy": 6.44, "electron_affinity": 3.67}, "bottom": {"ionisation_energy": 6.44, "electron_affinity": 3.67}, "gap": 2.77}, "one-shot HSE06": {"top": {"ionisation_energy": 7.34, "electron_affinity": 3.35}, "bottom": {"ionisation_energy": 7.34, "electron_affinity": 3.35}, "gap": 3.99}}, "the_crystal's_edges": {"r²SCAN+rVV10": {"top": {"ionisation_energy": 6.35, "electron_affinity": 3.89}, "bottom": {"ionisation_energy": 6.35, "electron_affinity": 3.89}, "gap": 2.46}, "one-shot HSE06": {"top": {"ionisation_energy": 7.24, "electron_affinity": 3.56}, "bottom": {"ionisation_energy": 7.24, "electron_affinity": 3.56}, "gap": 3.68}}, "change_in_the_crystal's_ionisation_energy_from_the_bare_film_as_the_faces'_mean": {"r²SCAN+rVV10": -0.77, "one-shot HSE06": -0.77, "methods_agree_on_the_sign": "yes"}}, "r²SCAN+rVV10_structure": {"about": "Coordinations are Hoppe's effective ones, with their weighted bond lengths. An anion's charge is Bader's, with its hydrogens'. A face's anions are those down to 1.2 Å under its outer layer of cations.", "space_group_within_0.05_A": "P2", "its_cut_leaves_two_like_faces": true, "the_crystal": {"coordination": 6.0, "bond_A": 1.887, "bader_charge_e": 2.59, "anions": ["16 O on 3 cations at 1.89 Å, -1.30 e"]}, "layers_of_cations_from_the_top": {"coordination": [4.8, 5.9, 6.0, 6.0, 6.0, 6.0, 6.0, 6.0, 5.9, 4.8], "bond_A": [1.826, 1.884, 1.888, 1.888, 1.887, 1.887, 1.888, 1.888, 1.884, 1.826], "bader_charge_e": [2.51, 2.6, 2.59, 2.59, 2.59, 2.59, 2.59, 2.59, 2.6, 2.51]}, "spacings_between_them_A": [1.298, 1.513, 1.396, 1.466, 1.414, 1.465, 1.396, 1.513, 1.298], "their_changes_from_the_crystal's_percent": [-9.7, 5.3, -2.9, 2.0, -1.6, 1.9, -2.9, 5.2, -9.7], "each_face's_anions_and_any_foreign_ones_inside": {"top": ["4 O on 2 cations at 1.80 Å, -1.29 e", "4 OH on 1 cation at 1.78 Å, -0.60 e", "4 OH on 2 cations at 1.93 Å, -0.63 e"], "bottom": ["4 O on 2 cations at 1.80 Å, -1.29 e", "4 OH on 1 cation at 1.78 Å, -0.60 e", "4 OH on 2 cations at 1.93 Å, -0.63 e"]}, "cell_A": [[8.808, 0.0, 0.0], [0.0, 8.808, 0.0], [0.0, 0.0, 31.0]], "fractional_positions": {"H": "0.8371 0.7013 0.7744; 0.3374 0.2016 0.7744; 0.6614 0.2971 0.7744; 0.1613 0.7969 0.7744; 0.9142 0.0652 0.7350; 0.4142 0.5651 0.7350; 0.5856 0.9347 0.7350; 0.0857 0.4348 0.7350; 0.1633 0.6855 0.2650; 0.8363 0.8145 0.2650; 0.3355 0.3152 0.2650; 0.6640 0.1849 0.2649; 0.9102 0.4541 0.2257; 0.0893 0.0461 0.2257; 0.4119 0.9521 0.2256; 0.5875 0.5480 0.2256", "O": "0.7650 0.7721 0.7623; 0.2653 0.2723 0.7623; 0.7337 0.2266 0.7623; 0.2336 0.7265 0.7623; 0.0940 0.9078 0.7096; 0.5940 0.4078 0.7096; 0.4058 0.0920 0.7096; 0.9058 0.5920 0.7096; 0.3956 0.6096 0.7071; 0.8955 0.1096 0.7071; 0.1043 0.3903 0.7070; 0.6043 0.8903 0.7070; 0.3459 0.8472 0.6620; 0.8459 0.3472 0.6620; 0.1538 0.1526 0.6620; 0.6538 0.6526 0.6620; 0.8501 0.8486 0.6617; 0.3501 0.3486 0.6617; 0.6496 0.1512 0.6616; 0.1496 0.6512 0.6616; 0.9045 0.0965 0.6168; 0.4045 0.5965 0.6168; 0.5953 0.9033 0.6168; 0.0953 0.4033 0.6168; 0.0988 0.9022 0.6157; 0.4010 0.0976 0.6157; 0.9010 0.5976 0.6157; 0.5988 0.4022 0.6157; 0.8463 0.8484 0.5693; 0.3463 0.3484 0.5693; 0.1535 0.6515 0.5693; 0.6535 0.1515 0.5693; 0.6518 0.6539 0.5693; 0.1518 0.1539 0.5693; 0.3480 0.8459 0.5693; 0.8480 0.3459 0.5693; 0.4025 0.0973 0.5234; 0.9025 0.5973 0.5234; 0.0973 0.9026 0.5234; 0.5973 0.4026 0.5234; 0.4030 0.5969 0.5233; 0.9030 0.0969 0.5233; 0.5968 0.9030 0.5233; 0.0968 0.4030 0.5233; 0.8468 0.8469 0.4766; 0.3468 0.3469 0.4766; 0.1530 0.6530 0.4766; 0.6530 0.1530 0.4766; 0.6525 0.6526 0.4766; 0.3473 0.8473 0.4766; 0.1525 0.1526 0.4766; 0.8473 0.3473 0.4766; 0.4018 0.5959 0.4307; 0.9018 0.0959 0.4307; 0.5979 0.9041 0.4307; 0.0979 0.4041 0.4307; 0.4034 0.0985 0.4306; 0.9034 0.5985 0.4306; 0.5963 0.4014 0.4306; 0.0963 0.9014 0.4306; 0.6509 0.6523 0.3842; 0.3489 0.8476 0.3842; 0.1509 0.1523 0.3842; 0.8489 0.3476 0.3842; 0.8452 0.8466 0.3832; 0.1545 0.6534 0.3832; 0.3452 0.3466 0.3832; 0.6545 0.1534 0.3832; 0.8995 0.5988 0.3383; 0.1001 0.9012 0.3383; 0.3995 0.0987 0.3383; 0.6002 0.4013 0.3383; 0.4038 0.5972 0.3380; 0.5959 0.9028 0.3380; 0.9038 0.0972 0.3380; 0.0958 0.4028 0.3380; 0.3543 0.3595 0.2929; 0.6453 0.1405 0.2929; 0.8540 0.8598 0.2929; 0.1456 0.6402 0.2929; 0.3440 0.8421 0.2904; 0.6557 0.6579 0.2904; 0.1557 0.1579 0.2904; 0.8440 0.3421 0.2903; 0.9827 0.5243 0.2377; 0.0169 0.9757 0.2377; 0.5156 0.4772 0.2377; 0.4840 0.0228 0.2377", "Ge": "0.2662 0.2392 0.7058; 0.7662 0.7391 0.7058; 0.7334 0.2605 0.7058; 0.2334 0.7605 0.7058; 0.0048 0.9984 0.6639; 0.5048 0.4984 0.6639; 0.4949 0.0014 0.6639; 0.9949 0.5013 0.6639; 0.7489 0.7517 0.6151; 0.2489 0.2517 0.6151; 0.2509 0.7481 0.6151; 0.7509 0.2481 0.6151; 0.0004 0.9999 0.5701; 0.5004 0.4999 0.5701; 0.4994 0.0000 0.5701; 0.9994 0.5000 0.5701; 0.7496 0.7501 0.5228; 0.2496 0.2501 0.5228; 0.2502 0.7498 0.5228; 0.7502 0.2498 0.5228; 0.4998 0.4996 0.4772; 0.9998 0.9996 0.4772; 0.4999 0.0003 0.4772; 0.9999 0.5003 0.4772; 0.7493 0.7501 0.4299; 0.2504 0.7499 0.4299; 0.2493 0.2501 0.4299; 0.7504 0.2499 0.4299; 0.4989 0.4982 0.3849; 0.5008 0.0018 0.3849; 0.9989 0.9982 0.3849; 0.0009 0.5018 0.3849; 0.2549 0.7514 0.3361; 0.7448 0.7486 0.3361; 0.2448 0.2485 0.3361; 0.7549 0.2514 0.3361; 0.9832 0.4896 0.2942; 0.0164 0.0105 0.2942; 0.5163 0.5106 0.2942; 0.4834 0.9894 0.2942"}}, "run_times": ["a crystal's r²SCAN+rVV10 relaxation in VASP, with steps from PET-MAD (6 atoms): 347 s on 16 vCPUs (AMD EPYC).", "a search of the faces with the learned potential PET-MAD, 5 runs (30 to 144 atoms): 84 to 1,461 s each on 16 vCPUs (AMD EPYC, Intel Xeon).", "a film's r²SCAN+rVV10 relaxation in VASP, with steps from PET-MAD (30 atoms): 591 s on 16 vCPUs (AMD EPYC).", "a film's r²SCAN+rVV10 relaxation in VASP, with steps from PET-MAD, 4 runs (144 atoms): 1,995 to 3,583 s each on 32 vCPUs (AMD EPYC, Intel Xeon).", "relaxations with the learned potential PET-MAD, 3 runs (144 atoms): 37 to 81 s each on 8 vCPUs (AMD EPYC, Intel Xeon).", "a film's single points in VASP, in r²SCAN+rVV10, r²SCAN, PBEsol and the LDA, with Bader's charges by critic2 (144 atoms): 4,984 s on 32 vCPUs (AMD EPYC).", "a film's one-shot HSE06 single point in VASP, after one in r²SCAN+rVV10 (144 atoms): 7,444 s on 32 vCPUs (AMD EPYC).", "a crystal's single points in VASP, in r²SCAN+rVV10, r²SCAN, PBEsol and the LDA, with Bader's charges by critic2, 2 runs (6 to 24 atoms): 267 to 472 s each on 16 vCPUs (AMD EPYC).", "a crystal's one-shot HSE06 single point in VASP, after one in r²SCAN+rVV10, 2 runs (6 to 24 atoms): 287 to 834 s each on 16 vCPUs (AMD EPYC, Intel Xeon).", "a film's single points in VASP, in r²SCAN+rVV10, r²SCAN, PBEsol and the LDA, with Bader's charges by critic2 (30 atoms): 668 s on 16 vCPUs (Intel Xeon).", "a film's one-shot HSE06 single point in VASP, after one in r²SCAN+rVV10 (30 atoms): 687 s on 16 vCPUs (Intel Xeon).", "a crystal's single points in VASP, in r²SCAN+rVV10, r²SCAN, PBEsol and the LDA, with Bader's charges by critic2 (6 atoms): 159 s on 8 vCPUs (AMD EPYC).", "a crystal's one-shot HSE06 single point in VASP, after one in r²SCAN+rVV10 (6 atoms): 295 s on 8 vCPUs (AMD EPYC).", "a molecule's r²SCAN+rVV10 relaxation in VASP, and its single points in the other functionals (3 atoms): 457 s on 16 vCPUs (AMD EPYC)."]}